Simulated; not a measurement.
{"material": "Zr₃In on diamond(001)", "family": "contacts to diamond", "design": {"semiconductor": "diamond", "face": "(001)", "contact": "Zr3In", "termination": null}, "name": "Zr₃In on diamond(001)", "semiconductor": "diamond", "semiconductor_face": "(001)", "contact": "Zr3In", "contact_structure": "relaxed from COD 1539279", "contact_space_group": "Pm-3m", "spin": "none, so any magnetic order is left out", "terminating_element": null, "segregated_element": null, "method": "Periodic cells of alternating semiconductor and contact, each with two interfaces and its own orientation of the contact, which takes the strain. The learned potential PET-MAD chose each cell's endings and arrangement. Our DFT code then relaxed all but the semiconductor's middle in r²SCAN (PAW, 480 eV). A barrier joins r²SCAN's Fermi level to the bulk's HSE06 band edges through the electrostatic potential in that middle, with spin–orbit coupling in the valence edge. It and the interface energy are means of the cell's two interfaces. The interface energy is against the bulk semiconductor and the strained contact, whose strain energy is the learned potential's, at the chemical potentials given, which are in the middle of any range that is left free, and against the pure element for any added atoms. That with no reservoir has each cell at the potentials that favour it least, of those that the two crystals allow. A relaxation has settled once its forces are under 0.12 eV/Å and the next step promises under 0.03 eV, or once they are under 0.35 eV/Å and two steps have gained under 0.03 eV.", "check_against_measurements": {"summary": "This method failed its comparison with measurements on such contacts. Against published hole barriers of 38 contacts on bare or terminated diamond, it was 0.62 eV off (root mean square), and 0.31 eV too high on average. The difference between two contacts or terminations was 0.66 eV off, which ties with the 0.67 eV of predicting none. Compounds and interface energies are unchecked. That comparison came before terminated faces were made to keep their order, and a rerun of most of those cases was no better. The calculated gap is 5.30 eV, against a measured 5.47 (as quoted by Baumann and Nemanich, Journal of Applied Physics 83, 2072, 1998). So these values are this method's, and aren't known to be a real contact's.", "properties": {}}, "notes": ["every interface is clean and at 0 K; the search lets the outer 3 to 4 Å of each crystal mix, which for a reactive metal can take up most or all of the contact, as that may be only 11 Å thick", "the search is short and can miss the lowest arrangement, and the barriers have no image lowering or band bending", "the k-mesh is shifted to leave out the zone's centre, so states at a band's very edge aren't sampled; a negative barrier means that the Fermi level lies in the band, and its size is rough", "VASP supplied the band edges' small steps from the k-mesh to the true extrema, and the spin–orbit shift"], "caution": "Some of these results are doubtful; see the notes after them.", "electron_barrier_eV": 3.94, "hole_barrier_eV": 1.36, "hse06_band_gap_eV": 5.3, "interface_energy_J_per_m2": 2.8, "interface_energy_with_no_reservoir_J_per_m2": 2.8, "values_are": "means over the cells", "cells_without_a_result": 0, "barrier_standard_error_eV": 0.14, "barrier_standard_error_is": "from the 0.14 eV by which such a contact's cells usually scatter", "chemical_potentials_against_the_elements_eV": {"C": 0.0, "Zr": -0.2, "In": -0.61}, "cells": [{"contact_face": "(110)", "contact_strains_percent": [3.6, -2.3], "area_angstrom2": 57.1, "formula": "C181In9Zr27", "electron_barrier_eV": 3.94, "hole_barrier_eV": 1.36, "interface_energy_J_per_m2": 2.8, "k_mesh": [4, 4, 1], "largest_force_eV_per_angstrom": 0.234, "relaxation_settled": true, "thickest_mixed_layer_angstrom": 1.9, "contact_atoms": 36, "contact_atoms_over_3.6_angstrom_from_the_semiconductors": 22, "structure_from_the_learned_potential": {"lattice_angstrom": [[-7.553, 0.0, 0.0], [-2.518, -7.553, 0.0], [-1.477, 1.825, 32.829]], "species": ["Zr", "Zr", "Zr", "Zr", "Zr", "In", "In", "In", "Zr", "Zr", "Zr", "Zr", "Zr", "C", "C", "C", "C", "C", "C", "C", "C", "C", "C", "C", "C", "C", "C", "C", "C", "C", "C", "C", "C", "C", "C", "C", "C", "C", "C", "C", "C", "C", "C", "C", "C", "C", "C", "C", "C", "C", "C", "C", "C", "C", "C", "C", "C", "C", "C", "C", "C", "C", "C", "C", "C", "C", "C", "C", "C", "C", "C", "C", "C", "C", "C", "C", "C", "C", "C", "C", "C", "C", "C", "C", "C", "C", "C", "C", "C", "C", "C", "C", "C", "C", "C", "C", "C", "C", "C", "C", "C", "C", "C", "C", "C", "C", "C", "C", "C", "C", "C", "C", "C", "C", "C", "C", "C", "C", "C", "C", "C", "C", "C", "C", "C", "C", "C", "C", "C", "C", "C", "C", "C", "C", "C", "C", "C", "C", "C", "C", "C", "C", "C", "C", "C", "C", "C", "C", "C", "C", "C", "C", "C", "C", "C", "C", "C", "C", "C", "C", "C", "C", "C", "C", "C", "C", "C", "C", "C", "C", "C", "C", "C", "C", "C", "C", "C", "C", "C", "C", "C", "C", "C", "C", "C", "C", "C", "C", "C", "C", "C", "C", "C", "Zr", "Zr", "Zr", "Zr", "Zr", "C", "In", "In", "Zr", "Zr", "Zr", "Zr", "In", "In", "Zr", "Zr", "Zr", "Zr", "Zr", "Zr", "In", "In", "Zr", "Zr"], "cartesian_positions_angstrom": [[-2.515, -1.245, -13.204], [-5.072, -3.23, -13.023], [-2.558, -6.762, -12.881], [-7.589, -5.047, -12.694], [-5.111, -6.066, -11.627], [-4.952, -0.518, -11.69], [-7.508, -1.909, -11.635], [-2.623, -3.98, -11.41], [-2.49, -1.237, -9.84], [-2.731, -6.411, -9.37], [-4.828, -3.608, -9.349], [-7.804, -3.529, -9.297], [-7.309, -6.577, -9.265], [-8.815, -5.062, -8.09], [-6.296, -4.998, -8.093], [-3.773, -5.02, -8.049], [-6.302, -2.072, -8.007], [-6.296, -0.427, -7.99], [-3.75, -2.076, -7.935], [-3.742, -0.479, -7.915], [-1.293, -2.055, -7.932], [-1.282, -0.442, -7.932], [-2.512, -5.043, -7.211], [-5.044, -5.032, -7.223], [-7.554, -5.03, -7.208], [-7.553, -2.424, -7.134], [-5.048, -2.422, -7.14], [-5.043, -0.099, -7.122], [-7.55, -0.097, -7.132], [-2.519, -2.415, -7.091], [-2.514, -0.1, -7.087], [-5.045, -6.333, -6.287], [-5.041, -3.759, -6.279], [-2.51, -6.314, -6.274], [-7.55, -6.322, -6.27], [-2.515, -3.737, -6.287], [-7.557, -3.748, -6.262], [-7.55, -1.26, -6.141], [-5.045, -1.259, -6.147], [-2.515, -1.26, -6.106], [-8.811, -6.302, -5.37], [-6.295, -3.764, -5.364], [-3.78, -3.77, -5.374], [-6.296, -6.306, -5.368], [-3.777, -6.31, -5.381], [-1.262, -3.766, -5.37], [-6.296, -1.252, -5.295], [-1.253, -1.267, -5.278], [-3.784, -1.26, -5.288], [-6.296, -5.039, -4.47], [-3.775, -5.04, -4.479], [-8.811, -5.034, -4.47], [-3.774, -7.553, -4.446], [-8.813, -7.545, -4.444], [-6.293, -2.515, -4.44], [-3.772, -2.523, -4.443], [-1.266, -2.529, -4.433], [-3.779, -0.001, -4.439], [-2.518, -5.036, -3.561], [-2.518, -2.518, -3.561], [-7.553, -5.036, -3.561], [-7.553, -2.518, -3.561], [-7.553, 0.0, -3.561], [-5.036, -5.036, -3.561], [-5.036, -2.518, -3.561], [-5.036, 0.0, -3.561], [-2.518, 0.0, -3.561], [-2.518, -3.777, -2.67], [-2.518, -1.259, -2.67], [-7.553, -3.777, -2.67], [-7.553, -1.259, -2.67], [-2.518, -6.294, -2.67], [-5.036, -3.777, -2.67], [-5.036, -1.259, -2.67], [-7.553, -6.294, -2.67], [-5.036, -6.294, -2.67], [-8.812, -6.294, -1.78], [-1.259, -3.777, -1.78], [-6.294, -6.294, -1.78], [-6.294, -3.777, -1.78], [-6.294, -1.259, -1.78], [-3.777, -6.294, -1.78], [-3.777, -3.777, -1.78], [-3.777, -1.259, -1.78], [-1.259, -1.259, -1.78], [-8.812, -5.036, -0.89], [-1.259, -2.518, -0.89], [-6.294, -5.036, -0.89], [-6.294, -2.518, -0.89], [-6.294, 0.0, -0.89], [-3.777, -5.036, -0.89], [-3.777, -2.518, -0.89], [-3.777, 0.0, -0.89], [-1.259, 0.0, -0.89], [-7.553, -7.553, 0.0], [-7.553, -5.036, 0.0], [-5.036, -7.553, 0.0], [-5.036, -5.036, 0.0], [-5.036, -2.518, 0.0], [-2.518, -7.553, 0.0], [-2.518, -5.036, 0.0], [-2.518, -2.518, 0.0], [-7.553, -2.518, 0.0], [-7.553, -6.294, 0.89], [-7.553, -3.777, 0.89], [-5.036, -6.294, 0.89], [-5.036, -3.777, 0.89], [-5.036, -1.259, 0.89], [-2.518, -6.294, 0.89], [-2.518, -3.777, 0.89], [-2.518, -1.259, 0.89], [-7.553, -1.259, 0.89], [-3.777, -1.259, 1.78], [-6.294, -6.294, 1.78], [-1.259, -1.259, 1.78], [-3.777, -6.294, 1.78], [-3.777, -3.777, 1.78], [-6.294, -1.259, 1.78], [-8.812, -6.294, 1.78], [-8.812, -3.777, 1.78], [-6.294, -3.777, 1.78], [-6.294, -7.553, 2.67], [-6.294, -5.036, 2.67], [-3.777, -7.553, 2.67], [-3.777, -5.036, 2.67], [-3.777, -2.518, 2.67], [-8.812, -7.553, 2.67], [-8.812, -5.036, 2.67], [-1.259, -2.518, 2.67], [-6.294, -2.518, 2.67], [-2.518, -2.518, 3.561], [-2.518, 0.0, 3.561], [-7.553, -2.518, 3.561], [-2.518, -7.553, 3.561], [-2.518, -5.036, 3.561], [-5.036, -2.518, 3.561], [-7.553, -7.553, 3.561], [-7.553, -5.036, 3.561], [-5.036, -5.036, 3.561], [-5.041, -3.764, 4.441], [-7.554, -6.306, 4.44], [-7.552, -3.763, 4.444], [-5.038, -6.309, 4.439], [-2.521, -6.306, 4.443], [-2.52, -3.765, 4.443], [-2.524, -1.259, 4.473], [-5.041, -1.258, 4.47], [-7.552, -1.26, 4.476], [-1.256, -3.764, 5.326], [-8.809, -6.308, 5.321], [-6.297, -6.306, 5.323], [-3.784, -3.767, 5.322], [-6.296, -3.761, 5.329], [-3.784, -6.306, 5.322], [-3.784, -1.259, 5.377], [-1.264, -1.259, 5.38], [-6.295, -1.258, 5.379], [-8.809, -5.039, 6.156], [-3.783, -5.038, 6.159], [-6.3, -5.036, 6.169], [-8.81, -7.542, 6.267], [-3.783, -2.531, 6.269], [-6.298, -7.538, 6.268], [-6.295, -2.526, 6.27], [-1.264, -2.527, 6.274], [-3.782, -7.54, 6.272], [-2.517, -5.041, 6.982], [-7.55, -5.03, 7.026], [-5.046, -5.044, 7.019], [-5.037, -2.548, 7.169], [-5.048, -7.526, 7.168], [-7.559, -7.523, 7.164], [-7.55, -2.534, 7.164], [-2.512, -7.516, 7.173], [-2.529, -2.553, 7.182], [-2.512, -3.883, 7.966], [-2.52, -6.197, 7.974], [-5.04, -3.886, 8.014], [-7.551, -6.198, 8.02], [-5.045, -6.203, 8.027], [-7.548, -3.867, 8.022], [-7.543, -1.258, 8.103], [-5.034, -1.251, 8.11], [-2.53, -1.242, 8.109], [-3.739, -4.255, 8.793], [-8.846, -5.832, 8.815], [-8.836, -4.218, 8.811], [-3.755, -5.862, 8.816], [-6.295, -5.858, 8.89], [-6.29, -4.219, 8.888], [-1.26, -1.235, 8.925], [-3.784, -1.22, 8.999], [-6.285, -1.266, 8.988], [-7.722, -2.629, 10.194], [-4.721, -2.837, 10.236], [-4.814, -7.452, 10.26], [-7.807, -7.26, 10.24], [-2.552, -4.978, 10.686], [-3.874, -3.694, 12.079], [-0.059, -0.104, 12.346], [-7.518, -4.866, 12.33], [-2.124, -2.658, 12.958], [-5.793, -2.433, 13.017], [-4.454, -5.338, 13.329], [-6.756, -7.554, 13.465], [-4.0, -2.424, 15.301], [-9.221, -5.901, 14.898], [-6.659, -4.239, 15.19], [-1.577, -0.424, 15.092], [-6.549, -1.306, 16.481], [-4.065, -5.206, 16.714], [-6.617, -6.999, 16.569], [-1.5, -3.177, 16.739], [-1.477, -0.419, 18.184], [-6.565, -4.118, 18.222], [-4.051, -2.297, 18.283], [-9.058, -5.994, 18.11]]}, "structure_relaxed_in_r2scan": {"lattice_angstrom": [[-7.553, 0.0, 0.0], [-2.518, -7.553, 0.0], [-1.493, 1.77, 32.898]], "species": ["Zr", "Zr", "Zr", "Zr", "Zr", "In", "In", "In", "Zr", "Zr", "Zr", "Zr", "Zr", "C", "C", "C", "C", "C", "C", "C", "C", "C", "C", "C", "C", "C", "C", "C", "C", "C", "C", "C", "C", "C", "C", "C", "C", "C", "C", "C", "C", "C", "C", "C", "C", "C", "C", "C", "C", "C", "C", "C", "C", "C", "C", "C", "C", "C", "C", "C", "C", "C", "C", "C", "C", "C", "C", "C", "C", "C", "C", "C", "C", "C", "C", "C", "C", "C", "C", "C", "C", "C", "C", "C", "C", "C", "C", "C", "C", "C", "C", "C", "C", "C", "C", "C", "C", "C", "C", "C", "C", "C", "C", "C", "C", "C", "C", "C", "C", "C", "C", "C", "C", "C", "C", "C", "C", "C", "C", "C", "C", "C", "C", "C", "C", "C", "C", "C", "C", "C", "C", "C", "C", "C", "C", "C", "C", "C", "C", "C", "C", "C", "C", "C", "C", "C", "C", "C", "C", "C", "C", "C", "C", "C", "C", "C", "C", "C", "C", "C", "C", "C", "C", "C", "C", "C", "C", "C", "C", "C", "C", "C", "C", "C", "C", "C", "C", "C", "C", "C", "C", "C", "C", "C", "C", "C", "C", "C", "C", "C", "C", "C", "C", "Zr", "Zr", "Zr", "Zr", "Zr", "C", "In", "In", "Zr", "Zr", "Zr", "Zr", "In", "In", "Zr", "Zr", "Zr", "Zr", "Zr", "Zr", "In", "In", "Zr", "Zr"], "cartesian_positions_angstrom": [[-2.522, -1.289, -13.299], [-5.07, -3.237, -13.003], [-2.529, -6.844, -13.006], [-7.59, -4.997, -12.709], [-5.09, -6.096, -11.663], [-4.955, -0.486, -11.754], [-7.544, -1.863, -11.613], [-2.62, -4.033, -11.439], [-2.485, -1.236, -9.875], [-2.739, -6.423, -9.357], [-4.829, -3.63, -9.346], [-7.839, -3.533, -9.299], [-7.241, -6.614, -9.291], [-8.81, -5.015, -8.076], [-6.311, -5.008, -8.09], [-3.779, -5.025, -8.043], [-6.296, -2.093, -8.002], [-6.298, -0.423, -8.001], [-3.751, -2.085, -7.932], [-3.736, -0.478, -7.918], [-1.295, -2.063, -7.923], [-1.283, -0.44, -7.94], [-2.516, -5.03, -7.199], [-5.042, -5.041, -7.207], [-7.558, -5.026, -7.176], [-7.552, -2.416, -7.112], [-5.045, -2.424, -7.117], [-5.042, -0.104, -7.111], [-7.547, -0.096, -7.122], [-2.519, -2.428, -7.089], [-2.512, -0.102, -7.089], [-5.041, -6.328, -6.292], [-5.044, -3.761, -6.276], [-2.517, -6.313, -6.279], [-7.55, -6.319, -6.276], [-2.513, -3.742, -6.279], [-7.554, -3.751, -6.267], [-7.548, -1.255, -6.134], [-5.039, -1.262, -6.136], [-2.519, -1.264, -6.111], [-8.811, -6.299, -5.372], [-6.297, -3.767, -5.365], [-3.778, -3.771, -5.375], [-6.295, -6.304, -5.376], [-3.78, -6.307, -5.377], [-1.256, -3.766, -5.37], [-6.292, -1.258, -5.284], [-1.258, -1.264, -5.279], [-3.78, -1.259, -5.277], [-6.294, -5.037, -4.471], [-3.778, -5.04, -4.476], [-8.811, -5.033, -4.47], [-3.774, -7.552, -4.44], [-8.812, -7.543, -4.44], [-6.296, -2.523, -4.437], [-3.78, -2.525, -4.439], [-1.255, -2.527, -4.434], [-3.779, 0.008, -4.438], [-2.518, -5.036, -3.561], [-2.518, -2.518, -3.561], [-7.553, -5.036, -3.561], [-7.553, -2.518, -3.561], [-7.553, 0.0, -3.561], [-5.036, -5.036, -3.561], [-5.036, -2.518, -3.561], [-5.036, 0.0, -3.561], [-2.518, 0.0, -3.561], [-2.518, -3.777, -2.67], [-2.518, -1.259, -2.67], [-7.553, -3.777, -2.67], [-7.553, -1.259, -2.67], [-2.518, -6.294, -2.67], [-5.036, -3.777, -2.67], [-5.036, -1.259, -2.67], [-7.553, -6.294, -2.67], [-5.036, -6.294, -2.67], [-8.812, -6.294, -1.78], [-1.259, -3.777, -1.78], [-6.294, -6.294, -1.78], [-6.294, -3.777, -1.78], [-6.294, -1.259, -1.78], [-3.777, -6.294, -1.78], [-3.777, -3.777, -1.78], [-3.777, -1.259, -1.78], [-1.259, -1.259, -1.78], [-8.812, -5.036, -0.89], [-1.259, -2.518, -0.89], [-6.294, -5.036, -0.89], [-6.294, -2.518, -0.89], [-6.294, 0.0, -0.89], [-3.777, -5.036, -0.89], [-3.777, -2.518, -0.89], [-3.777, 0.0, -0.89], [-1.259, 0.0, -0.89], [-7.553, -7.553, 0.0], [-7.553, -5.036, 0.0], [-5.036, -7.553, 0.0], [-5.036, -5.036, 0.0], [-5.036, -2.518, 0.0], [-2.518, -7.553, 0.0], [-2.518, -5.036, 0.0], [-2.518, -2.518, 0.0], [-7.553, -2.518, 0.0], [-7.553, -6.294, 0.89], [-7.553, -3.777, 0.89], [-5.036, -6.294, 0.89], [-5.036, -3.777, 0.89], [-5.036, -1.259, 0.89], [-2.518, -6.294, 0.89], [-2.518, -3.777, 0.89], [-2.518, -1.259, 0.89], [-7.553, -1.259, 0.89], [-3.777, -1.259, 1.78], [-6.294, -6.294, 1.78], [-1.259, -1.259, 1.78], [-3.777, -6.294, 1.78], [-3.777, -3.777, 1.78], [-6.294, -1.259, 1.78], [-8.812, -6.294, 1.78], [-8.812, -3.777, 1.78], [-6.294, -3.777, 1.78], [-6.294, -7.553, 2.67], [-6.294, -5.036, 2.67], [-3.777, -7.553, 2.67], [-3.777, -5.036, 2.67], [-3.777, -2.518, 2.67], [-8.812, -7.553, 2.67], [-8.812, -5.036, 2.67], [-1.259, -2.518, 2.67], [-6.294, -2.518, 2.67], [-2.518, -2.518, 3.561], [-2.518, 0.0, 3.561], [-7.553, -2.518, 3.561], [-2.518, -7.553, 3.561], [-2.518, -5.036, 3.561], [-5.036, -2.518, 3.561], [-7.553, -7.553, 3.561], [-7.553, -5.036, 3.561], [-5.036, -5.036, 3.561], [-5.036, -3.765, 4.442], [-7.553, -6.306, 4.439], [-7.552, -3.763, 4.443], [-5.034, -6.306, 4.441], [-2.515, -6.305, 4.442], [-2.518, -3.766, 4.443], [-2.519, -1.259, 4.472], [-5.04, -1.259, 4.47], [-7.56, -1.26, 4.473], [-1.257, -3.765, 5.326], [-8.808, -6.307, 5.322], [-6.295, -6.305, 5.32], [-3.778, -3.766, 5.324], [-6.293, -3.766, 5.324], [-3.776, -6.306, 5.322], [-3.781, -1.264, 5.371], [-1.264, -1.258, 5.383], [-6.298, -1.261, 5.374], [-8.809, -5.037, 6.162], [-3.781, -5.038, 6.163], [-6.293, -5.036, 6.165], [-8.806, -7.541, 6.265], [-3.779, -2.53, 6.272], [-6.295, -7.544, 6.257], [-6.291, -2.531, 6.268], [-1.26, -2.529, 6.275], [-3.772, -7.54, 6.272], [-2.517, -5.035, 6.997], [-7.543, -5.03, 7.017], [-5.043, -5.04, 7.019], [-5.032, -2.542, 7.173], [-5.044, -7.531, 7.163], [-7.55, -7.525, 7.16], [-7.547, -2.538, 7.17], [-2.507, -7.518, 7.177], [-2.526, -2.546, 7.184], [-2.514, -3.874, 7.976], [-2.522, -6.2, 7.979], [-5.042, -3.879, 8.003], [-7.554, -6.192, 8.0], [-5.047, -6.201, 8.005], [-7.541, -3.875, 8.012], [-7.548, -1.253, 8.087], [-5.04, -1.247, 8.077], [-2.532, -1.249, 8.092], [-3.746, -4.242, 8.798], [-8.84, -5.842, 8.811], [-8.83, -4.208, 8.822], [-3.766, -5.876, 8.822], [-6.294, -5.873, 8.889], [-6.287, -4.201, 8.893], [-1.264, -1.233, 8.909], [-3.803, -1.239, 8.984], [-6.283, -1.222, 8.972], [-7.74, -2.596, 10.2], [-4.682, -2.842, 10.288], [-4.835, -7.501, 10.257], [-7.818, -7.278, 10.243], [-2.552, -5.005, 10.656], [-3.947, -3.857, 12.1], [-0.08, -0.166, 12.344], [-7.529, -4.925, 12.37], [-2.25, -2.649, 12.839], [-5.854, -2.528, 13.067], [-4.494, -5.457, 13.446], [-6.777, -7.641, 13.456], [-3.974, -2.49, 15.297], [-9.176, -6.044, 14.919], [-6.719, -4.198, 15.272], [-1.499, -0.509, 15.096], [-6.509, -1.325, 16.595], [-4.029, -5.297, 16.694], [-6.514, -7.032, 16.569], [-1.471, -3.198, 16.828], [-1.453, -0.445, 18.242], [-6.528, -4.17, 18.265], [-4.006, -2.374, 18.299], [-9.04, -5.996, 18.07]]}}], "notes_on_the_results": {"notes": ["in its cell the two crystals have mixed, so the interface isn't abrupt: the barrier there is that of the mixed layer found, and not of the contact's own crystal and face, and the interface energy includes the heat of that reaction, as far as this thin cell and short search let it go"]}, "run_times": ["structure search with the learned potential PET-MAD (217 atoms): 1,446 s on 16 vCPUs (AMD EPYC).", "r²SCAN relaxation in our DFT code (217 atoms): 382 s on 16 vCPUs (Intel Xeon).", "r²SCAN single point in our DFT code (217 atoms): 553 s on 16 vCPUs (Intel Xeon)."]}